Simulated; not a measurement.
{"formula": "BaAg6Te4", "space_group": "Cm", "property": "relaxed structure and formation energy", "method": {"name": "r²SCAN+rVV10", "program": "dft"}, "notes": ["A learned potential took the relaxation's first steps, and DFT finished it. No distortion of lower symmetry was looked for, except any that an order of spins or orbitals brings, so the crystal may be unstable against one.", "The values with spin–orbit coupling rest on a further run, with no atom moved. All the others leave it out.", "The hull is built from a list of measured and predicted phases of these elements, in the same method. Most of those were relaxed by a learned potential and then loosely by DFT, which in a few left the potential's cell as it was.", "In our tests the cohesive energies of 22 transition metals missed by 0.4 eV per atom on average, and a compound carries its elements' errors in proportion.", "A label such as Ag1 counts that element's sites, in the structure's order.", "The formation energy is relative to fcc Ag, bcc Ba and trigonal Te.", "Our list of phases has no other structure of this formula, so none was compared.", "r²SCAN+rVV10 puts Cu's and Ag's filled d levels too high, so such a compound's gap is typically 0.6 to 1.1 eV too narrow, and can close."], "caution": "Some of these results are doubtful; see the notes after them.", "values": {"formation_energy_eV_per_atom": -0.382, "energy_above_hull_meV_per_atom": 79, "cohesive_energy_eV_per_atom": 3.22, "band_gap_eV": 0.28, "gap_is_direct": true, "least_direct_gap_eV": 0.28, "density_g_per_cm3": 7.25, "volume_Å3_per_atom": 26.96, "magnetic_order": "none", "formation_energy_with_spin_orbit_eV_per_atom": -0.376, "band_gap_with_spin_orbit_eV": 0.2, "least_direct_gap_with_spin_orbit_eV": 0.2, "dimensions_of_bonding": 3, "is_polar": true, "nearest_neighbours_Å": {"Ag–Te": 2.74, "Ba–Te": 3.44}, "neighbours": {"Ag1": "4 Te (1 at 2.74, 1 at 2.81 and 2 at 2.93 Å) and 2 Ag at 2.93 Å [AgTe₄, with angles of 98, 101 and 149°]", "Ag2": "4 Te (1 at 2.76, 2 at 2.90 and 1 at 2.97 Å) and 4 Ag (2 at 2.87 and 2 at 3.42 Å) [AgTe₄ tetrahedron, angles 103 to 114°]", "Ag3": "3 Te (1 at 2.81 and 2 at 2.89 Å) and 4 Ag at 2.93 to 3.42 Å", "Ag4": "4 Te at 2.75 to 3.10 Å and 4 Ag at 2.87 to 3.33 Å", "Ba": "6 Te (1 at 3.44, 3 at 3.48 and 2 at 3.78 Å) and 9 Ag at 3.65 to 3.90 Å [BaTe₆ octahedron, angles 74 to 112°]", "Te1": "6 Ag at 2.76 to 3.10 Å and 1 Ba at 3.48 Å", "Te2": "6 Ag at 2.74 to 2.97 Å and 1 Ba at 3.44 Å", "Te3": "5 Ag at 2.75 to 2.93 Å and 2 Ba at 3.48 and 3.78 Å"}, "lowest_mixture_of_other_formulas": [{"formula": "Ag2Te", "space_group": "P2_1/c", "share_of_atoms": 0.545, "formation_energy_eV_per_atom": -0.081, "structure_is_from": "the Materials Project"}, {"formula": "BaAg2Te2", "space_group": "Pnma", "share_of_atoms": 0.455, "formation_energy_eV_per_atom": -0.917, "structure_is_from": "the Materials Project"}], "energy_above_that_mixture_meV_per_atom": 79}, "structure": {"cell": {"a": 10.076, "b": 10.089, "c": 7.342, "beta": 127.37}, "sites": [["Ag", "2a", 0, 0, 0], ["Ag", "2a", 0.3083, 0, 0.6148], ["Ag", "4b", 0.0931, 0.25, 0.9002], ["Ag", "4b", 0.4282, 0.1433, 0.4034], ["Ba", "2a", 0.8618, 0, 0.3947], ["Te", "2a", 0.2475, 0, 0.9349], ["Te", "2a", 0.668, 0, 0.8151], ["Te", "4b", 0.1238, 0.2245, 0.317]], "relaxed_in": "r²SCAN+rVV10", "before_relaxation": {"source": "a calculated one from the Alexandria database", "space_group": "Cm", "cell": {"a": 10.161, "b": 10.229, "c": 7.473, "beta": 126.56}, "sites": [["Ag", "2a", 0, 0, 0], ["Ag", "2a", 0.3063, 0, 0.6108], ["Ag", "4b", 0.1088, 0.2499, 0.9147], ["Ag", "4b", 0.4364, 0.1433, 0.4064], ["Ba", "2a", 0.867, 0, 0.3966], ["Te", "2a", 0.2501, 0, 0.9351], ["Te", "2a", 0.6679, 0, 0.8152], ["Te", "4b", 0.1281, 0.2217, 0.3161]]}}, "notes_on_the_results": {"notes": ["With a gap as narrow as this crystal's, r²SCAN+rVV10 can put the wrong valley lowest, as it does in Ge.", "Through its 3 to 4 Te, each Ag shares a face with 0 to 1 Ba, edges with 2 to 5 Ag and 0 to 1 Ba, and corners with 8 to 12 Ag (Ag–Te–Ag 67 to 180°) and 2 to 4 Ba. Through its 6 Te, Ba shares faces with 2 Ag, edges with 4 Ag, and corners with 18 Ag and 4 Ba (Ba–Te–Ba 158°).", "The relaxed crystal is itself among the listed phases, one from Alexandria.", "No moments survive from a start with parallel spins.", "The band gap is direct, at Γ.", "Spin–orbit coupling changes the gap by at most a third, and on average narrows the direct gaps by under a third of the least one, so the bands are taken not to be inverted by it."], "on_the_method": {"known_error": "On compounds with a large volume per atom in our tests, it missed measured formation enthalpies by 0.06 eV per atom and volumes by 1.7% on average. Its competing phases and elements may have used any of our builds. Put on one zero, their energies agreed within 0.13 meV per atom in nine of ten, but about one magnetic run in fifty ended in another state."}}, "run_times": {"relaxation_and_ground_state": ["The learned potential PET-MAD, first guess at the structure, which DFT may not use (11 atoms): 19 s on 4 vCPUs (AMD EPYC).", "r²SCAN+rVV10 single point, 4 runs (11 atoms): from 14 s (45 k-points) to 23 s (45 k-points, spin-polarised, light settings) on 4 vCPUs (AMD EPYC), summing to 69 s.", "r²SCAN+rVV10 single point, 2 runs (11 atoms): 11 s (120 k-points) and 14 s (192 k-points) on 16 vCPUs (AMD EPYC).", "r²SCAN+rVV10 relaxation (11 atoms, 60 k-points, 6 steps): 15 s on 16 vCPUs (AMD EPYC).", "r²SCAN+rVV10 single point with band energies (11 atoms, 72 k-points, bands at 144 k-points): 24 s on 16 vCPUs (AMD EPYC).", "r²SCAN+rVV10 single point with band energies (11 atoms, 72 k-points, bands at 5 k-points): 21 s on 4 vCPUs (AMD EPYC).", "r²SCAN+rVV10+SOC single point with band energies, 2 runs (11 atoms, 45 k-points): 33 s (with a search for the band edges over many further k-points) and 35 s (bands at 11 k-points) on 16 vCPUs (AMD EPYC).", "Together these used 42 vCPU-minutes."]}}